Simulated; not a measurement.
{"formula": "In2Te3", "space_group": "Imm2", "property": "an insulator's gap by self-consistent GW, the same whatever the starting functional", "method": {"name": "QSGW, starting from the crystal as relaxed in r²SCAN+rVV10", "program": "VASP 6.6.1; our DFT code", "as_run": ["QSGW, by VASP on top of our DFT code's G₀W₀, on the structure that r²SCAN+rVV10 relaxed in our DFT code, without spin–orbit coupling or phonons. Starting from HSE06, the levels and orbitals are iterated in both G and the screening."], "by_quantity": ["band gap, least direct gap: QSGW"], "in_general": "Quasiparticle self-consistent GW iterates the levels and orbitals until they reproduce themselves, so it doesn't depend on the starting functional. Its screening lacks the attraction between electrons and holes and is too weak, so its gaps were 0.55 eV wider than measured ones on average over 154 crystals (Großmann and colleagues, 2025). Spin–orbit coupling and phonons, which both narrow gaps, are left out. Our DFT code calculates the first step and VASP the further cycles. Our own scripts extrapolate the first step in plane waves and k-points, add the cycles' change, corrected for their coarse mesh, and interpolate onto denser bands.", "caveats": ["The real crystal is zinc blende with a third of its In sites empty, at random or in a large superstructure. This is a small ordered model of it, in Imm2."]}, "notes": ["QSGW, by VASP on top of our DFT code's G₀W₀, on the structure that r²SCAN+rVV10 relaxed in our DFT code, without spin–orbit coupling or phonons. Starting from HSE06, the levels and orbitals are iterated in both G and the screening.", "Spin–orbit coupling on In and Te can narrow the gap by tenths of an eV or more where their p or d states form a band edge, above all a degenerate one."], "values": {"band_gap_by_QSGW_in_eV": 1.36, "least_direct_gap_by_QSGW_in_eV": 1.4}, "structure": {"cell": {"a": 4.377, "b": 13.18, "c": 6.246}, "sites": [["In", "4d", 0, 0.16, 0], ["Te", "2a", 0, 0, 0.2784], ["Te", "4d", 0, 0.3502, 0.2086]], "relaxed_in": "r²SCAN+rVV10", "starting_structure": "a calculated one from the Materials Project"}, "notes_on_the_results": {"notes": ["Band gap by QSGW: 1.36 eV, indirect, from the zone-boundary point k = (0, 1, 0) to Γ. The least direct gap is 1.40 eV, at Γ. Other k-points, in another valley or along a flat band, lie so near an edge in energy that whether the gap is direct is too close to tell. Here k is in the reciprocal axes of the conventional cell.", "Between the two edge states HSE06 gives a gap of 0.93 eV, one step of GW from it gives 1.25 and QSGW gives 1.36."], "on_the_method": {"caveats": ["The numerical error is about ±0.08 eV, its largest part from the first step's extrapolations."], "uncertainty_of_the_calculation": {"band gap": "0.08 eV"}}}, "run_times": {"this_calculation": ["Our DFT code, G₀W₀@HSE06 quasiparticle energies with their ground state (5 atoms, 32 k-points, 446 bands, 100 eV screening cutoff): 9.9 min on 4 vCPUs (Intel Xeon).", "Our DFT code, G₀W₀@HSE06 quasiparticle energies with their ground state (5 atoms, 72 k-points, 446 bands, 100 eV screening cutoff): 10 min on 16 vCPUs (Intel Xeon).", "Our DFT code, G₀W₀@r²SCAN quasiparticle energies with their ground state, 4 runs (5 atoms, 4 k-points): from 51 s (446 bands, 100 eV screening cutoff) to 16 min (1,760 bands, 260 eV screening cutoff) on 4 vCPUs (Intel Xeon), summing to 23 min.", "Our DFT code, r²SCAN+rVV10 single point with band energies (5 atoms, 135 k-points, bands at 21 k-points): 24 s on 4 vCPUs (Intel Xeon)."]}}